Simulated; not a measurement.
{"formula": "Ca2ScRuO6", "space_group": "P2_1/c", "property": "altermagnetism and spin splitting", "method": {"name": "r²SCAN", "program": "dft", "known_error": "Its classing of a given order agreed with a second analysis for all 137 antiferromagnets in our tests, and r²SCAN overstated the largest splitting by 40% in the one metal that we set against photoemission (Yang et al., arXiv:2405.12575)."}, "notes": ["These values belong to the calculated collinear order, which may well not be the real one, and another order would have others.", "A mean splitting is over a k-mesh with points where symmetry allows no splitting, which in our tests made it typically 5% too low, and can hide most of a small one.", "The remaining notes are on the crystal's structure and ground state.", "r²SCAN can choose the wrong magnetic order, or give one to a crystal that really has none."], "caution": "Some of these results are doubtful; see the notes after them.", "structure": {"cell": {"a": 5.436, "b": 5.6, "c": 9.466, "beta": 124.83}, "sites": [["Ca", "4e", 0.2629, 0.0534, 0.7497], ["Sc", "2a", 0, 0, 0], ["Ru", "2d", 0.5, 0, 0.5], ["O", "4e", 0.1656, 0.0298, 0.2589], ["O", "4e", 0.2586, 0.6962, 0.0476], ["O", "4e", 0.358, 0.2127, 0.0504]], "relaxed_in": "r²SCAN", "starting_structure": "a calculated one from the Alexandria database"}, "values": {"is_altermagnet": true, "largest_spin_moment_within_a_sphere_μB": 1.57, "wave_type": "d", "mean_splitting_in_the_top_1_eV_of_filled_states_eV": 0.021, "mean_splitting_in_the_bottom_1_eV_of_empty_states_eV": 0.014, "largest_splitting_in_those_filled_states_eV": 0.088, "is_clearly_below_other_sorts_of_order": false, "best_other_order_less_best_altermagnet_meV_per_magnetic_atom": -0.3}, "ground_state": {"method": "r²SCAN", "program": "dft", "energy_above_hull_meV_per_atom": 0, "magnetic_order": "antiferromagnetic"}, "notes_on_the_results": {"notes": ["In the calculated order, spins are parallel out to 5.44 Å, and opposed in all of the Ru–Ru pairs at 5.51 Å and in none at 5.60 Å. The real crystal's pattern can be another.", "It is an altermagnet, of d-wave type. No translation or inversion takes one spin's atoms to the other's, but a twofold screw rotation does. So the two spins' bands are split, with a sign that changes across two surfaces through Γ. Of the orders that were searched, the best that isn't an altermagnet lies within 1 meV per Ru of it, which is too close to rank. That compares the best order of each sort on the structure and k-points of the search's rougher runs, and so leaves out what each gains by relaxing. The two oppose about the same shares of the near pairs of spins, so a list of orders by those shares may show them as one. An order that alternates from cell to cell is no altermagnet. For each of the 7 distinct ways to double the cell, the one that is most like this order was also run, with no atom moved from this order's own relaxed structure. The lowest of those, which alternates across the (110) planes, lies within 1 meV per Ru of it, which is too close to rank. The energy that is given for the best other order counts the lowest of the doubled cells too.", "The splittings leave out spin–orbit coupling, and are between each band and the same band of the other spin at its k-point. The largest splitting found in the top 1 eV of the filled states is 0.088 eV, between −0.50 and −0.41 eV from the valence top, at a point near k = (0.4, 0.13, −0.73). Bands are paired in order of energy, which understates a splitting where they cross. Here k is in the reciprocal axes of the conventional cell.", "The remaining notes are on the crystal's structure and ground state.", "Without a U, the gap in r²SCAN of a compound with moments on an open d shell can be several times too narrow.", "The ground state leaves out spin–orbit coupling, which is strong on Ru, and can change or remove the moments, and with them the order and any gap."]}, "run_times": {"this_property": ["r²SCAN single point, 8 runs (spin-polarised): from 15 s (20 atoms, 96 k-points) to 63 s (40 atoms, 48 k-points) on 16 vCPUs (AMD EPYC), summing to 6.0 min."]}}